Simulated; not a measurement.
{"formula": "Pr2O2Te", "space_group": "I4/mmm", "property": "point defect", "of": {"defect": "N on O's site"}, "method": {"name": "HSE06 supercell at one k-point, with the atoms held where r²SCAN left them after a search in PBEsol, and corrected for its size", "program": "VASP 6.6.1, with our DFT code for the band gap and the permittivities, and pydefect 0.10.1 for the correction"}, "notes": ["Charges from +1 to −1 were calculated, in a supercell of 60 atoms whose images lie 11.6 Å apart. There, at one mean-value k-point, away from Γ, VASP relaxed nine defect structures with PBEsol, and then, with r²SCAN, the best at each charge that the defect held. A relaxation stops, often at its first step in the second functional, once it is predicted to gain under 4 meV more in the first or 8 meV in the second, and that gain is counted. One that runs out of steps may have up to 50 meV left. The size correction (after Kumagai and Oba) uses a static permittivity of 14 to 23 by axis.", "A real Pr ion may take a hole itself, and turn tetravalent, so a state or level that has holes on other atoms may not be real.", "Only the nearest neighbours are listed, so longer bonds may be left out.", "The remaining notes are on the crystal's structure and ground state.", "Pr is calculated as trivalent, with its 4f electrons held in the core, so their moment and levels are left out. Its PAW file is pslibrary's, regenerated with an added f projector that was set by agreement with VASP.", "Pr's filled 4f level can really lie above the anions' bands, and narrow the gap greatly.", "The gap in r²SCAN is usually too narrow, unless a real 4f level lies inside it.", "With spin–orbit coupling a gap in r²SCAN is usually too narrow, so it needn't be nearer the real one than the gap without.", "The ground state's values with spin–orbit coupling are our DFT code's without it, plus the changes that VASP finds in r²SCAN, since our DFT code can't add it with our PAW files that hold 4f electrons in the core."], "caution": "Some of these results are doubtful; see the notes after them.", "values": {"host_band_gap_eV": 2.36, "stable_charges": [0, -1], "further_charges_may_be_stable": true, "transition_levels": [{"charges": "0/-1", "above_valence_band_eV": null, "below_conduction_band_eV": null}]}, "structure": {"cell": {"a": 4.097, "c": 13.063}, "sites": [["Pr", "4e", 0, 0, 0.3406], ["O", "4d", 0, 0.5, 0.25], ["Te", "2a", 0, 0, 0]], "relaxed_in": "r²SCAN", "starting_structure": "a measured one from the Crystallography Open Database"}, "ground_state": {"method": "r²SCAN", "program": "our DFT code", "energy_above_hull_meV_per_atom": 0, "magnetic_order_without_4f_moments": "none"}, "notes_on_the_results": {"notes": ["VASP then ran HSE06 on two of the defect's structures and on the perfect cell, with the atoms held. Those are the states that were stable in r²SCAN or might become so, and the hybrid hasn't tested any other charge. The valence-band top is the perfect cell's highest level, moved by r²SCAN's step from its k-point to the true top, and the gap of 2.4 eV is HSE06's by our DFT code. These values leave out spin–orbit coupling, which narrows the ground state's gap by 0.12 eV. The 4f electrons of Pr are held in the core, so any band edge, level or trapping that they would bring is left out.", "As the Fermi level rises through the gap, the defect's charge goes from 0 to −1. (0/−1) isn't settled: at a charge of 0, the search for a trapped hole found only one that has at most a quarter of its orbital on any one atom, and whose depth this method can't give. It isn't known whether the defect can turn positive.", "Counting from the valence-band top, the study from r²SCAN's energies, in the same gap, has (0/−1) not settled.", "At a charge of −1, it has 4 Pr at 2.31 Å, where O had 4 Pr at 2.37 Å.", "In HSE06 some of the charge is in a band at a charge of 0, so that state is left out.", "These further numbers aren't settled. A state at a charge of 0 isn't counted, since some of the charge is in a band. If it is counted, then by HSE06's own states, at 0 and −1, (0/−1) lies 0.16 eV above the valence-band top. The energy of a hole in a wide orbital depends on the cell. At its one k-point, the perfect crystal's highest filled level lies 0.13 eV below the valence-band top, and the hole gains up to 0.10 eV by exchange with itself.", "The remaining notes are on the crystal's structure and ground state.", "The ground state's band edges weren't searched for again with spin–orbit coupling, so its gap with that may be too wide."], "on_the_method": {"known_error": "Only two deep acceptors' levels were checked, which were 0.06 and 0.13 eV deeper than measured."}}, "run_times": {"this_property": ["Our DFT code, r²SCAN single point (5 atoms, 100 k-points): 9 s on 4 vCPUs (Intel Xeon).", "Our DFT code, HSE06 single point with band energies (5 atoms, 147 k-points, bands at 4 k-points): 44 s on 16 vCPUs (AMD EPYC).", "Our DFT code, r²SCAN single point with band energies (5 atoms, 147 k-points, bands at 4 k-points): 11 s on 4 vCPUs (Intel Xeon).", "Our DFT code, r²SCAN DFPT Γ-point phonons, permittivity and Born charges with their ground state (5 atoms, 147 k-points, 256-point k-mesh for the field's response in a reduced basis, 1,872-point k-mesh for the sum of the electric susceptibility): 3.2 min on 4 vCPUs (Intel Xeon).", "pydefect, finite-size charge corrections, 12 runs: 2 to 4 s each on 4 vCPUs (Intel Xeon), summing to 35 s.", "Its runs, timed or not, include those on the perfect crystal, and the semilocal search for the defect's structures."]}}